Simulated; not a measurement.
{"series": "Ions by the loss of F from WOF4L (L neutral), in the gas", "what_changes": "the ligand L", "about": "These values are gathered from the members' own records, and the series may have further members that aren't given here. A pair of members is compared in the methods that have both. The methods disagree on it if two put it in opposite orders, each by more than any stated margin, and it's otherwise too close to tell if one is within that margin. Signs are counted likewise. A percentage is null where the mean size is within the margin. Agreement between methods doesn't show that they're right.", "quantities": [{"quantity": "the threshold at 0 K of dissociative attachment, with the electron on what is lost, in eV"}, {"quantity": "the threshold at 0 K of dissociative ionisation, in eV", "methods_and_checks": ["A threshold is the least energy that an electron has to bring for the parts at rest, with no barrier or resonance calculated, and a negative one means that the step gives out energy. Single points in PySCF, in a triple-zeta basis with diffuse functions (quadruple zeta for CCSD(T)), on ωB97X-D3(BJ) structures, with a shared spin–orbit shift and, unless the value is vertical, zero-point energy. A member may never have been made. Each ion has the lowest form that any start reached. Other isomers weren't searched for, and may lie lower. The check that follows covers only the members that are marked as within it. On 16 measured thresholds of dissociative ionisation (of halomethanes, three hydrides and three carbonyls), ωB97M-V is off by a mean of 0.25 eV (2.1%), which passes the limit of 3% that was set beforehand, as do its trends."], "members": [{"member": "e⁻ + WOF4(AsH3) → WOF3(AsH3)⁺ + F + 2 e⁻ (L = AsH3, arsine)", "ωB97M-V": 12.67, "PBE0-D3(BJ)": 12.49, "r²SCAN-D4": 12.7, "B2GP-PLYP-D3(BJ)": 12.55, "CCSD(T)": 12.64}, {"member": "e⁻ + WOF4(NHMe2) → WOF3(NHMe2)⁺ + F + 2 e⁻ (L = NHMe2, dimethylamine)", "ωB97M-V": 12.16, "PBE0-D3(BJ)": 11.98, "r²SCAN-D4": 12.16, "B2GP-PLYP-D3(BJ)": 12.07}, {"member": "e⁻ + WOF4(OMe2) → WOF3(OMe2)⁺ + F + 2 e⁻ (L = OMe2, dimethyl ether)", "ωB97M-V": 12.52, "PBE0-D3(BJ)": 12.36, "r²SCAN-D4": 12.51, "B2GP-PLYP-D3(BJ)": 12.42}], "agreement": {"margin": 0.05, "all methods": {"on_each_member's_sign": {"agree": 3, "disagree": 0}, "on_each_pair's_order": {"agree": 3, "disagree": 0}}, "PBE0-D3(BJ) against ωB97M-V": {"on_each_member's_sign": {"agree": 3, "disagree": 0}, "on_each_pair's_order": {"agree": 3, "disagree": 0}, "mean_difference": -0.173, "mean_absolute_difference_as_percent_of_the_mean_size": 1.4, "mean_absolute_difference_in_changes_between_members_as_percent_of_their_mean_size": 3.9}, "r²SCAN-D4 against ωB97M-V": {"on_each_member's_sign": {"agree": 3, "disagree": 0}, "on_each_pair's_order": {"agree": 3, "disagree": 0}, "mean_difference": 0.00667, "mean_absolute_difference_as_percent_of_the_mean_size": 0.1, "mean_absolute_difference_in_changes_between_members_as_percent_of_their_mean_size": 7.8}, "B2GP-PLYP-D3(BJ) against ωB97M-V": {"on_each_member's_sign": {"agree": 3, "disagree": 0}, "on_each_pair's_order": {"agree": 3, "disagree": 0}, "mean_difference": -0.103, "mean_absolute_difference_as_percent_of_the_mean_size": 0.8, "mean_absolute_difference_in_changes_between_members_as_percent_of_their_mean_size": 5.9}}}, {"quantity": "the threshold at 0 K of dissociative attachment, with the electron on what remains, in eV"}]}